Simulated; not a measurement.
{"formula": "CrMnFeSb", "space_group": "F-43m", "property": "plasma frequency and Fermi velocity", "method": {"name": "r²SCAN", "program": "The DFT code and BoltzTraP2 26.3.1", "known_error": "In our tests on 28 metals, its plasma frequencies missed the measured ones by 13% in the median and were mostly too high, most of all in the magnets Fe and FeSn, at 1.7 and 2.6 times the measured."}, "notes": ["BoltzTraP2 interpolated the bands from 120 irreducible k-points. The sums over the Fermi surface are at 300 K, without spin–orbit coupling. The plasma frequency is Drude's, unscreened. All electrons are taken to have one mean free path λ, which isn't calculated. Correlations that make electrons heavier are left out.", "These are the figures of the magnetic order that is given, and can change much with that order.", "The remaining notes are on the crystal's structure and ground state.", "r²SCAN puts the magnetic metals Cr, Fe and Co too low in energy beside many of their compounds, so one that has been made can seem unstable, most of all where that element is among its competing phases.", "r²SCAN can give a metal moments that are too large, or that the real one lacks, and can choose the wrong order."], "values": {"plasma_frequency_eV": 1.89, "rms_fermi_velocity_1e5_m_per_s": 2.6, "resistivity_times_mean_free_path_1e-16_ohm_m2": 40.5, "spin_polarisation_of_current_percent": 100}, "structure": {"cell": {"a": 6.169}, "sites": [["Cr", "4a", 0, 0, 0], ["Mn", "4c", 0.25, 0.25, 0.25], ["Fe", "4b", 0.5, 0.5, 0.5], ["Sb", "4d", 0.75, 0.75, 0.75]], "relaxed_in": "r²SCAN", "starting_structure": "a calculated one from the Open Quantum Materials Database"}, "ground_state": {"method": "r²SCAN", "program": "dft", "energy_above_hull_meV_per_atom": 185, "magnetic_order": "ferrimagnetic"}, "notes_on_the_results": {"notes": ["The mean plasma frequency is 1.89 eV for the majority spin and 0.04 eV for the minority spin, which add in squares. In these sums the two spins have 0.29 and 0.00 states per eV and atom. With one relaxation time, the current's spin polarisation is 100%, in favour of the majority spin."]}, "run_times": {"this_property": ["r²SCAN single point with band energies, 3 runs (4 atoms, 15×15×15 k-mesh, spin-polarised): from 31 s (bands at 56 k-points) to 70 s (bands at 320 k-points) on 4 vCPUs (Intel Xeon), summing to 2.3 min.", "BoltzTraP2, band interpolation and Boltzmann transport, 2 runs (4 atoms, 8 bands): 4 s (56 irreducible k-points) and 6 s (120 irreducible k-points) on 4 vCPUs (Intel Xeon).", "Together these used 9.9 vCPU-minutes."]}}